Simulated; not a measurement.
{"property": "formation energy and charge levels of a defect in a 2D semiconductor or insulator", "host": "monolayer WS₂ (2H)", "formula": "WS2", "defect": "F on a site of S beside F on a site of S across the layer", "symbol": "F_S–F_S(across)", "series": ["Atoms on a site of S, beside another of the same across the layer, in monolayer WS₂, with what is put in changing", "Monolayers with F on the site of an anion beside F on the site of an anion across the layer, with the host changing"], "method": "Plane-wave PAW DFT in our DFT code, on a free-standing monolayer that repeats only in its plane, with no symmetry and no vibrations. r²SCAN+rVV10 made 83 rough relaxations in a cell of 48 sites at one k-point, from different sites, remade bonds, random moves and net spins, and from the lowest neutral shapes among 120 relaxations in a learned potential. The search had no starts from the learned potential PET-MAD. In 3,051 other cases its starts gave a neutral form over 0.1 eV (4% of a typical gap) below the other first starts' in 1.0%, and such a form of another defect in 2.4%. That test covered only neutral states. r²SCAN+rVV10 relaxed the lowest few at each charge in the main cell of 108 sites at Γ, and HSE06, which has no dispersion here, relaxed the lowest few of those, and each charge's shape at the next. r²SCAN+rVV10 also tried HSE06's lowest. rev-vdW-DF2 relaxed only r²SCAN+rVV10's lowest, or failing that HSE06's. Each of these three functionals has its own lattice, which is held. Forces were brought under 0.025 eV/Å. The charges from −2 to +2 were tried. The screened hybrid is a single point on HSE06's structure. It is r²SCAN with a share of exact exchange that follows the sheet's calculated screening, from 7% at short range to 100% at long range. Spin–orbit coupling is only in the values that name it, which are single points with any moment along the normal. Each listed charge's lowest state in the main cell was tested by our DFT code's search for lower electronic states. A charged cell is corrected to a lone defect by our own form of the dielectric-slab correction (after Komsa and others, Phys. Rev. X 4, 031044), with r²SCAN+rVV10's static polarisabilities and the far atoms' potentials.", "lab_check_and_known_error": "This kind missed its lab check for levels, sites and ionisation energies, and passed it for the type of doping. The levels were measured by tunnelling in Mo and W dichalcogenides on substrates, while these sheets are free, and are themselves uncertain by 0.1 to 0.35 eV. With spin–orbit shifts added, HSE06's one-electron levels missed 21 measured depths by 0.30 eV on average (14% of the gap, against a mark of 10%), mostly by being shallower, and ordered 87% of clearly different pairs rightly. Its charge transition levels missed 12 by 0.29 eV (15%), the screened hybrid's by 0.27 (14%), and both ordered only 55% rightly. HSE06 had the measured type of doping in 24 of 26 cases, and the site, shape or spin in 10 of 14, some of them measured on thicker crystals, and two hosts' ionisation energies missed by 3% on average. Before doubtful measurements were set aside those were 25 of 29, 10 of 15 and, for three hosts, 6%. No formation energy was checked against a measurement. In r²SCAN+rVV10, and mostly in Mo and W dichalcogenides, a cell about twice as large moved formation energies and levels by 0.02 eV on average (under 1% of the mean energy or gap), though a shallow carrier's can move by 0.2. In that functional VASP repeated 49 formation energies to 0.02 eV on average (0.7% of their mean size), and 99 levels to under 0.01 eV (0.3% of the gap). In 59 cases from across this kind, a search with three times the starts found an HSE06 state that was over 0.1 eV lower (4% of a typical gap) at 10 of 195 charges, by up to 0.85 eV, though at none in a Mo or W dichalcogenide.", "definitions": "A defect counts as named while its guests stay near their sites and no other atom leaves its own by most of a bond. Other defects of the same atoms, such as swaps, weren't searched in full. Charge transition levels are thermodynamic, between the lowest shapes and spins found at each charge, and include the weakly screened energy of charging a sheet in vacuum. Of the band gaps, only the screened hybrid's and G₀W₀'s have that energy too, so a level just beyond another method's edge (a negative depth) can be inside a free sheet's gap. The screened hybrid's depths can be a few tenths of an eV too large, as its gap is mostly wider than G₀W₀'s and lacks spin–orbit coupling. A substrate or a dielectric would narrow the gap, and make donors and acceptors shallower. A carrier spreads over the cell if its mean weight on the outer half of the atoms is over 60% of that on all. A charge that is only such a carrier isn't counted, and a method that doesn't hold a charge has no value for its levels. A defect that is positive at mid-gap acts as a donor, and one that is negative as an acceptor, while a neutral one may still be a deep trap. There two charges are given where a level lies within 0.1 eV, and a neutral defect's spread carrier counts as given up. The screening length is 2π times the in-plane polarisability. One-electron levels are Kohn–Sham eigenvalues above that method's valence band, aligned by the far atoms with no charge correction. They're among the ten bands on either side of the last filled one, less those that spread over the cell. Without spin or spin–orbit coupling each holds two electrons. HSE06's solid reservoirs have r²SCAN+rVV10's cells, which are scaled to its own minimum unless they hold layers, chains or molecules. In a limit that is rich in one of the host's elements, the monolayer sets the other's, and no further compound is considered. A method in which the monolayer is unstable against its elements has no such limits. Heights count from the bent sheet, and nearest atoms are in Å from the defect's middle, with z along the normal. Moments are Hirshfeld's. A small v is a vacancy.", "notes": ["F_S–F_S(across)(0) is counted, in r²SCAN+rVV10 and the runs that start from it, with another shape. There: One F lies 0.17 Å outwards and 0.44 Å sideways from a site of S, with 2 W at 2.21 Å. From it, that site's other neighbours are 1 W at 2.86 Å. One F lies 0.07 Å inwards from a site of S, with 3 W at 2.19 and 2.27 (×2) Å. The two sites are 3.12 Å apart, one above the other. The F and the other F are 3.25 Å apart.", "F_S–F_S(across)(0) has another spin within 0.05 eV in HSE06, so its spin is undecided.", "F_S–F_S(across)(0) has opposed moments in HSE06, which favours them, so it may be a broken-symmetry stand-in for the true spin state. Its largest moment is 0.7 μB there, and 0.0 in r²SCAN+rVV10."], "host_values": {"lattice_constants_Å": {"HSE06": [3.159], "r²SCAN+rVV10": [3.17], "rev-vdW-DF2": [3.173]}, "bonds_in_HSE06_Å": {"W–S": [2.4]}, "band_gap_eV": {"HSE06": 2.36, "screened hybrid": 2.93, "r²SCAN+rVV10": 1.97, "rev-vdW-DF2": 1.86, "r²SCAN+rVV10 with spin–orbit coupling": 1.71, "G₀W₀ from r²SCAN, on HSE06's structure": 2.7}, "valence_band_from_the_vacuum_eV": {"HSE06": -6.11, "screened hybrid": -6.43, "r²SCAN+rVV10": -5.95, "rev-vdW-DF2": -5.93, "r²SCAN+rVV10 with spin–orbit coupling": -5.72}, "static_screening_length_in_r²SCAN+rVV10_Å": 37.7, "formation_energy_eV_per_formula_unit": {"HSE06": -2.74, "r²SCAN+rVV10": -2.55, "rev-vdW-DF2": -2.49}}, "formation_energy_when_neutral_eV": {"caution": "Some of these results are doubtful; see the notes after them.", "from F₂ gas and α-S": {"HSE06": 0.29, "r²SCAN+rVV10": -0.45, "rev-vdW-DF2": -0.34}, "on the two limits": "They are lower bounds, since a guest's own compounds with the host's elements may form first, which can raise them by several eV.", "W-rich, with F from F₂ gas": {"HSE06": -2.45, "r²SCAN+rVV10": -2.99, "rev-vdW-DF2": -2.83}, "S-rich, with F from F₂ gas": {"HSE06": 0.29, "r²SCAN+rVV10": -0.45, "rev-vdW-DF2": -0.34}, "notes_on_the_results": {"caution": ["At the charge 0, r²SCAN+rVV10 has another shape or spin than HSE06, and rev-vdW-DF2 starts from that."]}}, "energy_to_part_it_into_its_two_neutral_defects_eV": {"HSE06": -0.11, "r²SCAN+rVV10": -0.04, "rev-vdW-DF2": 0.22}, "charge_with_the_Fermi_level_at_mid_gap": {"HSE06": "+1 or 0", "screened hybrid": "+1 or 0", "r²SCAN+rVV10": "+1 or 0", "rev-vdW-DF2": "0"}, "charges_stable_within_the_gap": {"HSE06": [2, 1, 0, -1], "screened hybrid": [2, 1, 0, -1]}, "charge_transition_levels": [{"transition": "(+2/+1)", "from_the_vacuum_eV": {"HSE06": -5.91, "screened hybrid": -5.89, "r²SCAN+rVV10": -5.89, "rev-vdW-DF2": -5.98, "r²SCAN+rVV10 with spin–orbit coupling": -5.9}, "above_the_valence_band_eV": {"HSE06": 0.2, "screened hybrid": 0.54, "r²SCAN+rVV10": 0.06, "rev-vdW-DF2": -0.05, "r²SCAN+rVV10 with spin–orbit coupling": -0.18}, "below_the_conduction_band_eV": {"HSE06": 2.16, "screened hybrid": 2.39, "r²SCAN+rVV10": 1.91, "rev-vdW-DF2": 1.91, "r²SCAN+rVV10 with spin–orbit coupling": 1.89}}, {"transition": "(+1/0)", "caution": "Some of these results are doubtful; see the notes after them.", "from_the_vacuum_eV": {"HSE06": -4.91, "screened hybrid": -4.89, "r²SCAN+rVV10": -4.95, "rev-vdW-DF2": -5.23, "r²SCAN+rVV10 with spin–orbit coupling": -4.95}, "above_the_valence_band_eV": {"HSE06": 1.21, "screened hybrid": 1.54, "r²SCAN+rVV10": 1.01, "rev-vdW-DF2": 0.7, "r²SCAN+rVV10 with spin–orbit coupling": 0.77}, "below_the_conduction_band_eV": {"HSE06": 1.15, "screened hybrid": 1.39, "r²SCAN+rVV10": 0.97, "rev-vdW-DF2": 1.16, "r²SCAN+rVV10 with spin–orbit coupling": 0.94}, "notes_on_the_results": {"caution": ["At the charge 0, r²SCAN+rVV10 has another shape or spin than HSE06, and rev-vdW-DF2 starts from that."]}}, {"transition": "(0/-1)", "caution": "Some of these results are doubtful; see the notes after them.", "from_the_vacuum_eV": {"HSE06": -4.37, "screened hybrid": -4.42, "r²SCAN+rVV10": -4.4, "rev-vdW-DF2": -4.43, "r²SCAN+rVV10 with spin–orbit coupling": -4.4}, "above_the_valence_band_eV": {"HSE06": 1.74, "screened hybrid": 2.01, "r²SCAN+rVV10": 1.55, "rev-vdW-DF2": 1.5, "r²SCAN+rVV10 with spin–orbit coupling": 1.32}, "below_the_conduction_band_eV": {"HSE06": 0.62, "screened hybrid": 0.91, "r²SCAN+rVV10": 0.42, "rev-vdW-DF2": 0.36, "r²SCAN+rVV10 with spin–orbit coupling": 0.39}, "notes_on_the_results": {"caution": ["At the charge 0, r²SCAN+rVV10 has another shape or spin than HSE06, and rev-vdW-DF2 starts from that."]}}, {"transition": "(-1/-2)", "from_the_vacuum_eV": {"HSE06": -3.38, "screened hybrid": -3.38, "r²SCAN+rVV10": -3.4, "rev-vdW-DF2": -3.5, "r²SCAN+rVV10 with spin–orbit coupling": -3.4}, "above_the_valence_band_eV": {"HSE06": 2.74, "screened hybrid": 3.05, "r²SCAN+rVV10": 2.55, "rev-vdW-DF2": 2.43, "r²SCAN+rVV10 with spin–orbit coupling": 2.32}, "below_the_conduction_band_eV": {"HSE06": -0.38, "screened hybrid": -0.13, "r²SCAN+rVV10": -0.58, "rev-vdW-DF2": -0.57, "r²SCAN+rVV10 with spin–orbit coupling": -0.61}}], "agreement_of_the_methods": "HSE06, r²SCAN+rVV10 and rev-vdW-DF2 disagree on the sign of the formation energy from the elements, and span 0.74 eV, or 164% of the largest. HSE06, screened hybrid, r²SCAN+rVV10 and rev-vdW-DF2 agree on its charge at mid-gap, though a level lies close to there. From the vacuum, the 4 functionals' (+2/+1) levels span 0.09 eV, or 4% of HSE06's gap. From the vacuum, the 4 functionals' (+1/0) levels span 0.34 eV, or 14% of HSE06's gap. From the vacuum, the 4 functionals' (0/-1) levels span 0.06 eV, or 3% of HSE06's gap. From the vacuum, the 4 functionals' (-1/-2) levels span 0.12 eV, or 5% of HSE06's gap.", "states": [{"charge": 2, "method": "HSE06", "net_spin_μB": 0, "structure": "One F lies 0.37 Å inwards from a site of S, with 3 W at 2.18 Å. One F lies 0.37 Å inwards from a site of S, with 3 W at 2.18 Å. The two sites are 3.12 Å apart, one above the other. The F and the other F are 2.38 Å apart.", "Bader_charges_e": ["F -0.73", "F -0.73"], "one_electron_levels_in_the_gap_eV": {"HSE06": ["1.70 (×2): empty, 65% on W, 30% on S, 5% on F", "1.82: empty, 58% on W, 28% on S, 14% on F", "2.29: empty, 59% on W, 30% on S, 11% on F"], "r²SCAN+rVV10 with spin–orbit coupling": ["0.95 (×2): empty", "1.00 (×2): empty", "1.28 (×2): empty", "1.46 (×2): empty"]}, "charge_correction_eV": 3.1, "nearest_atoms": ["F 0.00 0.00 1.19", "F 0.00 0.00 -1.19", "W 0.00 -1.83 0.00", "W -1.58 0.91 0.00", "W 1.58 0.91 0.00", "S -1.58 2.69 -1.56", "S 1.54 -2.72 -1.57", "S 3.12 0.03 -1.57", "S 1.58 2.69 -1.57", "S -3.12 0.03 1.57", "S -1.58 2.69 1.57", "S 1.54 -2.72 1.57", "S 3.12 0.03 1.57", "S 1.58 2.69 1.57", "S -3.12 0.03 -1.56", "S -1.54 -2.72 1.57", "S -1.54 -2.72 -1.56"]}, {"charge": 1, "method": "HSE06", "net_spin_μB": 1, "structure": "One F lies 0.25 Å inwards and 0.29 Å sideways from a site of S, with 3 W at 2.11 (×2) and 2.61 Å. One F lies 0.42 Å inwards from a site of S, with 3 W at 2.16 and 2.18 (×2) Å. The two sites are 3.12 Å apart, one above the other. The F and the other F are 2.47 Å apart.", "largest_moments_μB": ["W 0.68", "F 0.06", "W 0.06", "W 0.06"], "Bader_charges_e": ["F -0.74", "F -0.74"], "one_electron_levels_in_the_gap_eV": {"HSE06": ["0.59: up, filled, 61% on W, 28% on S, 10% on F", "1.88: up, empty, 68% on W, 29% on S", "2.11: up, empty, 69% on W, 26% on S, 5% on F", "2.34: up, empty, 59% on W, 28% on S, 12% on F", "1.95: down, empty, 69% on W, 28% on S", "2.03: down, empty, 62% on W, 31% on S, 7% on F", "2.24: down, empty, 69% on W, 23% on S, 7% on F"], "r²SCAN+rVV10 with spin–orbit coupling": ["0.64: filled", "1.21: empty", "1.26: empty", "1.32: empty", "1.52 (×2): empty", "1.58: empty", "1.65: empty"]}, "charge_correction_eV": 0.78, "nearest_atoms": ["F -0.14 -0.08 1.31", "F 0.14 0.08 -1.14", "W 0.09 -1.75 0.05", "W -1.47 0.95 0.05", "W 1.78 1.02 -0.09", "S -3.04 0.08 1.59", "S -1.45 -2.68 1.59", "S -1.47 2.74 -1.54", "S 1.64 -2.64 -1.54", "S -1.45 2.76 1.59", "S 1.66 -2.64 1.59", "S -3.00 0.08 -1.55", "S -1.43 -2.64 -1.55", "S 3.23 0.11 1.54", "S 1.71 2.75 1.54", "S 3.29 0.05 -1.62", "S 1.68 2.82 -1.62", "W -3.01 -1.74 0.01"], "next_states_found": [{"higher_by_eV": {"HSE06": 0.07}, "net_spin_μB": 1, "structure": "One F lies 0.36 Å inwards and 0.11 Å sideways from a site of S, with 3 W at 2.12, 2.17 and 2.32 Å. One F lies 0.37 Å inwards and 0.10 Å sideways from a site of S, with 3 W at 2.13, 2.17 and 2.31 Å. The two sites are 3.12 Å apart, one above the other. The F and the other F are 2.40 Å apart."}]}, {"charge": 0, "method": "HSE06", "net_spin_μB": 0, "structure": "One F lies 0.28 Å inwards and 0.30 Å sideways from a site of S, with 2 W at 2.09 and 2.12 Å. From it, that site's other neighbours are 1 W at 2.63 Å. One F lies 0.28 Å inwards and 0.29 Å sideways from a site of S, with 3 W at 2.09, 2.12 and 2.63 Å. The two sites are 3.12 Å apart, one above the other. The F and the other F are 2.62 Å apart.", "largest_moments_μB": ["W 0.65", "W -0.65", "F -0.05", "F 0.05"], "Bader_charges_e": ["F -0.75", "F -0.75"], "one_electron_levels_in_the_gap_eV": {"HSE06": ["0.82: up, filled, 62% on W, 27% on S, 11% on F", "2.19: up, empty, 71% on W, 26% on S", "0.81: down, filled, 62% on W, 27% on S, 11% on F", "2.19: down, empty, 71% on W, 26% on S"], "r²SCAN+rVV10 with spin–orbit coupling": ["0.42 (×2): filled", "1.21 (×2): empty", "1.57 (×2): empty"]}, "nearest_atoms": ["F -0.27 0.00 1.28", "F 0.27 0.00 -1.28", "W -1.68 1.03 0.14", "W 1.68 1.03 -0.14", "W 0.00 -1.67 0.00", "S -1.54 -2.61 1.56", "S 1.54 -2.61 -1.56", "S -3.22 0.08 1.65", "S 3.22 0.08 -1.65", "S -1.60 2.76 -1.50", "S 1.60 2.76 1.50", "S 1.56 -2.57 1.56", "S -1.55 -2.57 -1.56", "S 3.13 0.15 1.51", "S -3.13 0.15 -1.51", "S -1.56 2.86 1.63", "S 1.57 2.86 -1.63", "W 3.14 -1.69 -0.02", "W -3.14 -1.69 0.02"], "next_states_found": [{"higher_by_eV": {"HSE06": 0.0}, "net_spin_μB": 2, "structure": "One F lies 0.23 Å inwards and 0.31 Å sideways from a site of S, with 2 W at 2.10 and 2.13 Å. From it, that site's other neighbours are 1 W at 2.66 Å. One F lies 0.24 Å inwards and 0.31 Å sideways from a site of S, with 2 W at 2.10 and 2.13 Å. From it, that site's other neighbours are 1 W at 2.66 Å. The two sites are 3.12 Å apart, one above the other. The F and the other F are 2.72 Å apart."}, {"higher_by_eV": {"HSE06": 0.05}, "net_spin_μB": 2, "structure": "One F lies 0.27 Å inwards and 0.33 Å sideways from a site of S, with 3 W at 2.12 (×2) and 2.63 Å. One F lies 0.42 Å inwards from a site of S, with 3 W at 2.17 and 2.21 (×2) Å. The two sites are 3.12 Å apart, one above the other. The F and the other F are 2.46 Å apart."}]}, {"charge": -1, "method": "HSE06", "net_spin_μB": 1, "structure": "One F lies 0.12 Å outwards and 0.45 Å sideways from a site of S, with 2 W at 2.09 and 2.24 Å. From it, that site's other neighbours are 1 W at 2.92 Å. One F lies 0.12 Å outwards and 0.45 Å sideways from a site of S, with 2 W at 2.09 and 2.24 Å. From it, that site's other neighbours are 1 W at 2.92 Å. The two sites are 3.12 Å apart, one above the other. The F and the other F are 3.50 Å apart.", "largest_moments_μB": ["W 0.43", "W 0.42", "W -0.06"], "Bader_charges_e": ["F -0.73", "F -0.73"], "one_electron_levels_in_the_gap_eV": {"HSE06": ["0.42: up, filled, 64% on W, 26% on S, 10% on F", "0.82: up, filled, 63% on W, 31% on S, 6% on F", "0.74: down, filled, 65% on W, 24% on S, 11% on F", "1.95: down, empty, 63% on W, 32% on S, 5% on F"], "r²SCAN+rVV10 with spin–orbit coupling": ["0.30: filled", "0.51: filled", "0.73: filled", "1.29: empty"]}, "charge_correction_eV": 0.8, "nearest_atoms": ["F -0.43 0.00 1.70", "F 0.43 0.00 -1.69", "W -1.56 0.95 0.21", "W 1.56 0.95 -0.21", "W 0.00 -1.40 0.00", "S 1.49 -2.55 -1.54", "S -1.48 -2.55 1.54", "S 3.22 0.12 -1.67", "S -3.22 0.12 1.68", "S 1.52 -2.49 1.51", "S -1.52 -2.49 -1.51", "S -1.58 2.70 -1.46", "S 1.58 2.70 1.46", "S -1.55 2.85 1.65", "S 1.55 2.85 -1.64", "S 3.08 0.16 1.45", "S -3.08 0.16 -1.45", "W 3.15 -1.67 -0.06", "W -3.15 -1.67 0.07"]}, {"charge": -2, "method": "HSE06", "net_spin_μB": 0, "structure": "One F lies 0.14 Å outwards and 0.51 Å sideways from a site of S, with 2 W at 2.06 and 2.23 Å. From it, that site's other neighbours are 1 W at 3.02 Å. One F lies 0.14 Å outwards and 0.52 Å sideways from a site of S, with 2 W at 2.06 and 2.23 Å. From it, that site's other neighbours are 1 W at 3.02 Å. The two sites are 3.12 Å apart, one above the other. Of the host's atoms, these have drawn together: W–W from 3.16 to 2.77 Å (×2). The F and the other F are 3.57 Å apart.", "Bader_charges_e": ["F -0.73", "F -0.73"], "one_electron_levels_in_the_gap_eV": {"HSE06": ["0.24: filled, 65% on W, 32% on S", "0.67: filled, 65% on W, 26% on S, 9% on F", "1.25: filled, 63% on W, 32% on S, 5% on F"], "r²SCAN+rVV10 with spin–orbit coupling": ["0.06 (×2): filled", "0.50 (×2): filled", "1.06 (×2): filled"]}, "charge_correction_eV": 3.19, "nearest_atoms": ["F -0.50 0.00 1.72", "F 0.50 0.00 -1.71", "W 1.61 0.90 -0.23", "W -1.62 0.90 0.24", "W 0.00 -1.33 0.00", "S 1.47 -2.53 -1.54", "S -1.48 -2.53 1.54", "S 3.27 0.12 -1.71", "S -3.27 0.12 1.71", "S -1.59 2.67 -1.44", "S 1.59 2.67 1.44", "S -1.54 -2.45 -1.50", "S 1.54 -2.45 1.50", "S 1.55 2.85 -1.64", "S -1.56 2.85 1.65", "S -3.11 0.15 -1.45", "S 3.11 0.15 1.45", "W 3.18 -1.66 -0.09", "W -3.18 -1.66 0.10"]}], "lowest_neutral_shapes_of_the_search": [{"method": "r²SCAN+rVV10, roughly, in the small cell", "above_the_lowest_eV": 0.0, "net_spin_μB": 0, "structure": "One F lies 0.16 Å outwards and 0.48 Å sideways from a site of S, with 2 W at 2.20 Å. From it, that site's other neighbours are 1 W at 2.91 Å. One F lies 0.09 Å inwards from a site of S, with 3 W at 2.18 and 2.26 (×2) Å. The two sites are 3.12 Å apart, one above the other. The F and the other F are 3.24 Å apart."}, {"method": "r²SCAN+rVV10, roughly, in the small cell", "above_the_lowest_eV": 0.04, "net_spin_μB": 0, "structure": "One F lies 0.23 Å inwards and 0.35 Å sideways from a site of S, with 2 W at 2.10 Å. From it, that site's other neighbours are 1 W at 2.69 Å. One F lies 0.42 Å inwards and 0.13 Å sideways from a site of S, with 3 W at 2.08 and 2.25 (×2) Å. The two sites are 3.12 Å apart, one above the other. The F and the other F are 2.52 Å apart."}, {"method": "r²SCAN+rVV10, roughly, in the small cell", "above_the_lowest_eV": 0.07, "net_spin_μB": 2, "structure": "One F lies 0.23 Å inwards and 0.30 Å sideways from a site of S, with 2 W at 2.11 and 2.14 Å. From it, that site's other neighbours are 1 W at 2.65 Å. One F lies 0.23 Å inwards and 0.31 Å sideways from a site of S, with 2 W at 2.10 and 2.14 Å. From it, that site's other neighbours are 1 W at 2.66 Å. The two sites are 3.12 Å apart, one above the other. The F and the other F are 2.73 Å apart."}], "run_times": ["r²SCAN+rVV10 single point in our DFT code (48 atoms): 13 s on 4 vCPUs (AMD EPYC).", "r²SCAN+rVV10 rough relaxations of the search, up to eight in turn, in our DFT code, 20 runs (48 atoms): 33 to 866 s each on 4 vCPUs (AMD EPYC 9755).", "relaxations with a learned potential, and not DFT (48 atoms): 3 s on one shared H100.", "r²SCAN+rVV10 single point in our DFT code, 7 runs (108 atoms): 25 to 124 s each on 16 vCPUs (AMD EPYC, AMD EPYC 9755).", "r²SCAN+rVV10 relaxation in our DFT code, 9 runs (108 atoms): 78 to 350 s each on 16 vCPUs (AMD EPYC 9755, Intel Xeon 6975P-C).", "HSE06 single point in our DFT code (108 atoms): 15 s on one H200.", "HSE06 relaxation in our DFT code, 14 runs (108 atoms): 14 to 38 s each on one H100.", "HSE06 search for a lower electronic state in our DFT code, 7 runs (108 atoms): 42 to 53 s each on one H100.", "r²SCAN+rVV10 search for a lower electronic state in our DFT code, 6 runs (108 atoms): 367 to 651 s each on 16 vCPUs (AMD EPYC 9755, Intel Xeon 6975P-C).", "screened hybrid single point in our DFT code (108 atoms): 26 s on one H100.", "screened hybrid single point with a search for a lower electronic state in our DFT code, 5 runs (108 atoms): 46 to 122 s each on one H100.", "rev-vdW-DF2 single point in our DFT code (108 atoms): 22 s on 16 vCPUs (AMD EPYC).", "rev-vdW-DF2 relaxation with a search for a lower electronic state in our DFT code, 5 runs (108 atoms): 89 to 366 s each on 16 vCPUs (AMD EPYC 9755, Intel Xeon 6975P-C).", "r²SCAN+rVV10 spin–orbit single point in our DFT code (108 atoms): 12 s on one H200.", "r²SCAN+rVV10 spin–orbit single point with a search for a lower electronic state in our DFT code, 5 runs (108 atoms): 19 to 44 s each on one H100."]}